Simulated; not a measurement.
{"formula": "Ag2MnSnTe4", "space_group": "Pmn2_1", "property": "electric field gradients and quadrupole couplings", "method": {"name": "r²SCAN+rVV10", "program": "dft", "known_error": "In our tests on 74 crystals, none a known magnet or with a U, 83 quadrupole couplings lay typically 10% from the measured ones, but small ones can be far off, and in four salts with nearly degenerate d orbitals Fe's Mössbauer splittings were mostly 1.6 to 3 times too large."}, "notes": ["The gradients are for atoms at rest. Vzz is the tensor's principal value of largest size. A coupling is the size of eQVzz/h, for the isotope's tabulated quadrupole moment Q (Stone, IAEA, INDC(NDS)-0833, 2021). A site's number counts its element's sites in the structure's order.", "Spin–orbit coupling is left out, which can move the gradients at and beside Sn and Te. In our tests it moved some heavy elements' by next to nothing, and Bi's in Bi₂Se₃ by over half.", "The gradients are those of the magnetic state, whose order, uneven filling of the orbitals or slight distortion can give a site a gradient or an asymmetry that the structure's symmetry forbids. Where it makes a site's atoms differ, the largest is given. An NQR line leaves out the hyperfine field of that order, which would split it.", "The remaining notes are on the crystal's structure and ground state.", "Without a U, the gap in r²SCAN+rVV10 of a compound with moments on an open d shell can be several times too narrow.", "With spin–orbit coupling a gap in r²SCAN+rVV10 is usually too narrow, so it needn't be nearer the real one than the gap without.", "r²SCAN+rVV10 can choose the wrong magnetic order, or give one to a crystal that really has none."], "caution": "The crystal's structure or ground state is in some doubt; see the notes after the results.", "structure": {"cell": {"a": 8.891, "b": 7.829, "c": 7.433}, "sites": [["Ag", "4b", 0.2525, 0.1755, 0], ["Mn", "2a", 0, 0.6579, 0.0173], ["Sn", "2a", 0, 0.3374, 0.5131], ["Te", "2a", 0, 0.3332, 0.1393], ["Te", "2a", 0, 0.665, 0.6508], ["Te", "4b", 0.2535, 0.1602, 0.63]], "relaxed_in": "r²SCAN+rVV10", "starting_structure": "a guess, made by putting other elements into a known structure and scaling its cell"}, "values": {"sites": {"Ag": {"Vzz_1e21_V_per_m2": -2.69, "asymmetry": 0.41}, "Mn": {"Vzz_1e21_V_per_m2": 0.86, "asymmetry": 0.59, "Vzz_axis": "at 75° to its shortest bond (to Te)", "isotope": "55Mn", "quadrupole_coupling_size_MHz": 6.83, "highest_NQR_line_MHz": 1.93}, "Sn": {"Vzz_1e21_V_per_m2": 1.58, "asymmetry": 0.71}, "Te1": {"Vzz_1e21_V_per_m2": 44.6, "asymmetry": 0.11}, "Te2": {"Vzz_1e21_V_per_m2": 44.0, "asymmetry": 0.23}, "Te3": {"Vzz_1e21_V_per_m2": 41.8, "asymmetry": 0.02}}}, "ground_state": {"method": "r²SCAN+rVV10", "program": "dft", "energy_above_hull_meV_per_atom": 42, "magnetic_order": "antiferromagnetic"}, "notes_on_the_results": {"notes": ["By Löwdin's projections, Mn's d orbitals hold 5.37 electrons, and dxy + dx²−y² − (dxz + dyz)/2 − dz² is +0.02, with z along the axis of Vzz. These counts move charge from anions to cations, so they compare only between sites with like neighbours, and to about 0.03 electron. A positive imbalance makes Vzz more positive, but uneven p orbitals, which aren't counted, often outweigh it.", "The remaining notes are on the crystal's structure and ground state.", "The ground state's band edges weren't searched for again with spin–orbit coupling, so its gap with that may be too wide."]}, "run_times": {"this_property": ["r²SCAN+rVV10 single point with electric field gradients (32 atoms, 48 k-points, spin-polarised): 5.7 min on 16 vCPUs (AMD EPYC).", "r²SCAN+rVV10 single point (32 atoms, 48 k-points, spin-polarised): 8.0 min on 16 vCPUs (AMD EPYC).", "Together these used 3.6 vCPU-hours."]}}